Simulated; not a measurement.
{"formula": "SrCrSn2F8", "space_group": "Pmmm", "property": "magnetic ordering temperature, exchange couplings and magnons", "method": {"name": "r²SCAN+U (U = 1 eV on Cr) fit to collinear orders' energies, with a classical Monte Carlo", "program": "The DFT code and UppASD 6.0.2", "known_error": "On oxides and fluorides with a U it was mostly too low, and came within a quarter of the measured ordering temperature for 7 of 9 in our first test but only 1 of 11 in a second, where it gave 0.1 to 2 times the measured one, and it was far too high for a ferromagnetic iodide."}, "notes": ["The couplings are from the energies of collinear orders, with the relaxed crystal held. 14 runs were made, in cells of up to 24 atoms. The k-meshes have 24 to 36 points.", "The magnons are from linear spin-wave theory without anisotropy.", "The Curie–Weiss temperature is much rougher than an ordering temperature, and can have the wrong sign where couplings compete.", "A coupling's neighbours are the number of such pairs that an atom of its first site has, on average.", "With the same couplings, quantum spins S would have mean-field and Curie–Weiss temperatures (S + 1)/S times as large as these classical ones.", "With a U the couplings and magnons may still be too strong. Classical spins order too low, which can hide that in the temperature.", "The values leave out spin–orbit coupling.", "The remaining notes are on the crystal's structure and ground state.", "In our tests on five chlorides and bromides, the gap in r²SCAN with a U was up to 1.5 eV too narrow. We have tested no fluoride, whose gap may be several eV too narrow.", "r²SCAN+U can choose the wrong magnetic order, or give one to a crystal that really has none."], "values": {"neel_temperature_K": 2.6, "mean_field_temperature_K": 5.1, "curie_weiss_temperature_K": 0.32, "model_keeps_the_order": true, "magnon_bandwidth_meV": 1.0, "fastest_magnon_speed_km_per_s": 0.26, "slowest_magnon_speed_km_per_s": 0.06, "mean_spins_with_what_they_induce_μB": {"Cr": 4.0}, "chief_couplings": [{"pair": "Cr–Cr", "distance_Å": 4.2, "neighbours": 2, "spins": "parallel", "J_meV": 0.35}, {"pair": "Cr–Cr", "distance_Å": 5.72, "neighbours": 2, "spins": "opposed", "J_meV": -0.36}, {"pair": "Cr–Cr", "distance_Å": 7.1, "neighbours": 4, "spins": "opposed", "J_meV": 0.03}, {"pair": "Cr–Cr", "distance_Å": 7.67, "neighbours": 2, "spins": "opposed", "J_meV": -0.01}]}, "structure": {"cell": {"a": 4.204, "b": 5.723, "c": 7.673}, "sites": [["Sr", "1a", 0, 0, 0], ["Cr", "1c", 0, 0, 0.5], ["Sn", "2t", 0.5, 0.5, 0.2668], ["F", "2o", 0.5, 0.2312, 0], ["F", "2p", 0.5, 0.2568, 0.5], ["F", "4u", 0, 0.2297, 0.2915]], "relaxed_in": "r²SCAN+U (U = 1 eV on Cr)", "starting_structure": "a calculated one from the Alexandria database"}, "ground_state": {"method": "r²SCAN+U", "program": "dft", "energy_above_hull_meV_per_atom": 163, "magnetic_order": "antiferromagnetic"}, "notes_on_the_results": {"notes": ["They are fitted to E = −Σ J e·e over pairs of unit vectors, so a positive J favours parallel spins. There are 4 couplings, out to 7.7 Å, which take in those of longer bonds. The fit misses the energies by 0.00 meV per spin, where those energies span 1.4 meV per spin.", "All of one atom's couplings add up to: Cr +1.31 meV. In such a sum each counts as positive where it favours this order. In the model, parallel spins lie 0.61 meV per spin above this order, with the structure held.", "In the model this order is stable against every small turn, so no spiral, canting or other order lies lower."]}, "run_times": {"this_property": ["r²SCAN+U single point, 14 runs (24 atoms, spin-polarised): from 17 s (24 k-points) to 31 s (30 k-points) on 4 vCPUs (AMD EPYC), summing to 5.6 min.", "UppASD, classical Heisenberg Monte Carlo temperature scan with the model's ground state and spin waves (2 spins and 10 couplings per cell, supercells of some thousands of spins): 18 s on 16 vCPUs (AMD EPYC).", "Together these used 27 vCPU-minutes."]}}